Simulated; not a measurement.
{"formula": "Er5Si3C", "space_group": "P6_3/mcm", "property": "orbital make-up of the electronic states", "method": {"name": "r²SCAN, with Löwdin's projections of the states", "program": "our DFT code", "known_error": "In our tests on 61 crystals, our DFT code and VASP agreed within 0.05 eV on a centre and 1 point on a share nine times in ten, but another choice of orbitals often changes a share by 10 to 60% of itself, and typically moves a centre by 0.1 eV, or by 0.3 for an early metal's d and 0.7 for a metal's p."}, "notes": ["Our DFT code projects the states on free atoms' orbitals, made orthogonal by Löwdin's method, and our own script averages over energy, so counts and shares are approximate.", "A shell's centre is the mean energy of the middle 80% of its filled states, over all its element's atoms, and its marks are the means around their 10% and 90% points. Its count includes its share of the bonds, so a formally empty shell has one too.", "Energies are from the Fermi level, and states are counted down to −17 eV. A shell may have gaps between its marks, so its centre is a mean and needn't be a level. Weight in a distant band can pull a mark far out, and the centre too.", "Densities of states are of both spins, and are converged to about 5%, except beside narrow peaks and in dips. Those at the Fermi level are averaged over about 0.1 eV, so beside a steep edge they take in its tail.", "The rest of the states lies in shells that aren't named, such as most elements' outer s, or in no orbital, as between the atoms. Most metals' empty p shells aren't projected on, so their neighbours' counts and shares take in part of that weight.", "The d shell of Er is wide enough to take in part of the neighbours' states, so its weight in the filled states and at the Fermi level can be too high.", "The remaining notes are on the crystal's structure and ground state.", "Er is calculated as trivalent, with its 4f electrons held in the core, so their moment and levels are left out. Its PAW file is pslibrary's, regenerated with an added f projector that was set by agreement with VASP."], "values": {"filled_shells": {"Er 5d": {"electrons_per_atom": 2.0, "centre_eV": null, "lower_mark_eV": null, "upper_mark_eV": -0.4}, "Si 3p": {"electrons_per_atom": 3.1, "centre_eV": -1.89, "lower_mark_eV": -3.6, "upper_mark_eV": -0.5}, "C 2p": {"electrons_per_atom": 3.2, "centre_eV": -1.78, "lower_mark_eV": -3.3, "upper_mark_eV": -0.6}}, "states_at_the_fermi_level_per_eV_per_atom": 0.68, "mean_states_per_eV_per_atom_in_ranges_from_the_fermi_level": {"−1.5 to 0 eV": 0.65, "−0.3 to 0 eV": 0.62, "0 to 0.3 eV": 0.39, "0 to 1.5 eV": 0.44}, "shares_at_the_fermi_level_percent": {"Er 5d": 54, "Si 3p": 30, "C 2p": 12, "the rest": 4}, "states_at_the_fermi_level_per_eV_per_atom_of_its_element": {"Er 5d": 0.66, "Si 3p": 0.62, "C 2p": 0.73}}, "structure": {"cell": {"a": 8.328, "c": 6.358}, "sites": [["Er", "4d", "1/3", "2/3", 0], ["Er", "6g", 0.2214, 0, 0.25], ["Si", "6g", 0.5892, 0, 0.25], ["C", "2b", 0, 0, 0]], "relaxed_in": "r²SCAN", "starting_structure": "a calculated one from the Materials Project"}, "ground_state": {"method": "r²SCAN", "program": "our DFT code", "energy_above_hull_meV_per_atom": 37, "magnetic_order_without_4f_moments": "none"}, "notes_on_the_results": {"notes": ["Part of Er 5d lies far down, among the s bands, which pull its lower mark down to −7.3 eV, and can pull its centre too, which comes out at −2.38 eV, so neither is given as a value.", "Within 1.5 eV of the Fermi level the density of states, per eV and atom and averaged over about 0.1 eV, is highest (0.98) at −1.30 eV. It stays above half of that from −2.43 to −0.93 eV, which reaches beyond those 1.5 eV. Within 1.5 eV of the Fermi level it is lowest (0.19) at +0.25 eV."]}, "run_times": {"this_property": ["Our DFT code, r²SCAN single point with density of states (18 atoms, 150 k-points, 891-point k-mesh for the density of states): 31 s on 16 vCPUs (AMD EPYC)."]}}